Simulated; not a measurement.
{"formula": "CsNiUS3", "space_group": "Cmcm", "property": "orbital make-up of the electronic states", "method": {"name": "r²SCAN+rVV10, with Löwdin's projections of the states", "program": "our DFT code", "known_error": "In our tests on 61 crystals, our DFT code and VASP agreed within 0.05 eV on a centre and 1 point on a share nine times in ten, but another choice of orbitals often changes a share by 10 to 60% of itself, and typically moves a centre by 0.1 eV, or by 0.3 for an early metal's d and 0.7 for a metal's p."}, "notes": ["Our DFT code projects the states on free atoms' orbitals, made orthogonal by Löwdin's method, and our own script averages over energy, so counts and shares are approximate.", "A shell's centre is the mean energy of the middle 80% of its filled states, over all its element's atoms, and its marks are the means around their 10% and 90% points. Its count includes its share of the bonds, so a formally empty shell has one too.", "Energies are from the Fermi level, and states are counted down to −12 eV, or −17 for Cs 5p, U 6d and S 3p. A shell may have gaps between its marks, so its centre is a mean and needn't be a level. Weight in a distant band can pull a mark far out, and the centre too.", "In reality the 5f states of U are much changed by spin–orbit coupling and by correlation, which are left out, so their figures are only a rough guide.", "Densities of states are of both spins, and are converged to about 5%, except beside narrow peaks and in dips. Those at the Fermi level are averaged over about 0.1 eV, so beside a steep edge they take in its tail.", "The empty d shell of Cs isn't projected on, though those of Ca, Sr and Ba are. So the other atoms' figures take in part of that weight, and can read up to about a fifth higher than they would beside one of those three.", "The rest of the states lies in shells that aren't named, such as most elements' outer s, or in no orbital, as between the atoms. Most metals' empty p shells aren't projected on, so their neighbours' counts and shares take in part of that weight.", "The d shell of U is wide enough to take in part of the neighbours' states, so its weight in the filled states and at the Fermi level can be too high.", "These states are calculated without spin–orbit coupling, which would split Cs 5p.", "The remaining notes are on the crystal's structure and ground state.", "A partly filled 5f shell has several states in r²SCAN, and a calculation can end in one that is up to 0.1 eV per atom above the lowest, with another gap and another ranking of the magnetic orders.", "The ground state's moments on uranium are the spins alone, without the orbital moments that spin–orbit coupling brings. The real moments on uranium, and their order, may be quite different, or they may vanish.", "r²SCAN puts the filled 5f levels of uranium too high and the empty ones too low, which can close a gap, and then makes its magnetic order unreliable.", "Without a U, r²SCAN+rVV10 can turn an insulating sulfide or selenide with moments into a metal, as r²SCAN did GaV₄S₈ in our tests, though most such metals had no gap in HSE06 either.", "r²SCAN+rVV10 can give a metal moments that are too large, or that the real one lacks, and can choose the wrong order."], "caution": "The crystal's structure or ground state is in some doubt; see the notes after the results.", "structure": {"cell": {"a": 3.894, "b": 15.154, "c": 10.2}, "sites": [["Cs", "4c", 0, 0.2618, 0.25], ["Ni", "4c", 0, 0.5322, 0.25], ["U", "4a", 0, 0, 0], ["S", "4c", 0, 0.9524, 0.25], ["S", "8f", 0, 0.3856, 0.5642]], "relaxed_in": "r²SCAN+rVV10", "starting_structure": "a calculated one from the Open Quantum Materials Database"}, "values": {"filled_shells": {"Cs 5p": {"electrons_per_atom": 6.0, "centre_eV": -9.02, "lower_mark_eV": -9.5, "upper_mark_eV": -8.4}, "Ni 3d": {"electrons_per_atom": 8.8, "centre_eV": -1.76, "lower_mark_eV": -4.0, "upper_mark_eV": -0.6}, "U 6d": {"electrons_per_atom": 2.7, "centre_eV": null, "lower_mark_eV": null, "upper_mark_eV": -1.3}, "U 5f": {"electrons_per_atom": 2.9, "centre_eV": -1.02, "lower_mark_eV": -3.4, "upper_mark_eV": -0.2}, "S 3p": {"electrons_per_atom": 4.6, "centre_eV": -3.69, "lower_mark_eV": -5.2, "upper_mark_eV": -1.8}}, "states_at_the_fermi_level_per_eV_per_atom": 0.27, "mean_states_per_eV_per_atom_in_ranges_from_the_fermi_level": {"−1.5 to 0 eV": 0.92, "−0.3 to 0 eV": 0.43, "0 to 0.3 eV": 0.3, "0 to 1.5 eV": 0.71}, "shares_at_the_fermi_level_percent": {"U 5f": 57, "Ni 3d": 24, "S 3p": 11, "U 6d": 5, "the rest": 3}, "states_at_the_fermi_level_per_eV_per_atom_of_its_element": {"Ni 3d": 0.38, "U 6d": 0.078, "U 5f": 0.91, "S 3p": 0.058}}, "ground_state": {"method": "r²SCAN+rVV10", "program": "our DFT code", "energy_above_hull_meV_per_atom": 0, "magnetic_order": "ferrimagnetic", "kind_of_order_is_decided_in_this_method": false}, "notes_on_the_results": {"notes": ["Part of U 6d lies far down, among the s bands, which pull its lower mark down to −13.4 eV, and can pull its centre too, which comes out at −5.21 eV, so neither is given as a value.", "Within 1.5 eV of the Fermi level the density of states, per eV and atom and averaged over about 0.1 eV, is highest (1.79) at −1.00 eV. It stays above half of that from −1.18 to −0.83 eV. Within 1.5 eV of the Fermi level it is lowest (0.27) at the Fermi level.", "The remaining notes are on the crystal's structure and ground state.", "The magnetic order is undecided, since the lowest states are too close to rank with confidence."]}, "run_times": {"this_property": ["Our DFT code, r²SCAN+rVV10 single point with density of states (12 atoms, 400 k-points, 2,023-point k-mesh for the density of states, spin-polarised): 2.6 min on 16 vCPUs (AMD EPYC)."]}}